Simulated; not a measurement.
{"formula": "Pd12Pt3Ag", "space_group": "P4/mmm", "property": "magnetic ground state among collinear orders", "method": {"name": "r²SCAN", "program": "dft", "known_error": "On metals with no moment on V to Ni or in an f shell in our tests, it told rightly whether a magnet has a net moment or is an antiferromagnet in 4 of 7, gave moments to 7 of 18 that have no magnetic order, and made weak magnets' moments several times too large. Its competing phases and elements may have used any of our builds. Put on one zero, their energies agreed within 0.13 meV per atom in nine of ten, but about one magnetic run in fifty ended in another state."}, "notes": ["The moments are spins alone, and a site's is that within a sphere whose radius is about 0.4 of its atom's shortest bond.", "A label such as Pd1 counts that element's sites, in the structure's order.", "The values with spin–orbit coupling rest on a further run, with no atom moved and the spins started along c. All the others leave it out.", "The magnetic orders were compared without spin–orbit coupling, which is strong on Pt, and can change which is lowest."], "caution": "Some of these results are doubtful; see the notes after them.", "structure": {"cell": {"a": 3.923, "c": 15.728}, "sites": [["Pd", "1a", 0, 0, 0], ["Pd", "1b", 0, 0, 0.5], ["Pd", "2g", 0, 0, 0.2488], ["Pd", "4i", 0, 0.5, 0.1245], ["Pd", "4i", 0, 0.5, 0.3725], ["Pt", "1c", 0.5, 0.5, 0], ["Pt", "2h", 0.5, 0.5, 0.2478], ["Ag", "1d", 0.5, 0.5, 0.5]], "relaxed_in": "r²SCAN", "starting_structure": "a calculated one from the Alexandria database"}, "values": {"magnetic_order": "ferromagnetic", "kind_of_order_is_decided_in_this_method": false, "net_moment_μB_per_formula_unit": 5.39, "magnetisation_T": 0.26, "site_moments_μB": {"Pd1": 0.38, "Pd2": 0.28, "Pd3": 0.35, "Pd4": 0.4, "Pd5": 0.34, "Pt1": 0.44, "Pt2": 0.44}, "spin_polarisation_at_fermi_level_percent": -41, "with_spin_orbit": {"sizes_of_spin_moments_μB": {"Pd": 0.27, "Pt": 0.3}, "net_spin_moment_μB_per_formula_unit": 3.97}, "without_it_on_the_same_k_points": {"sizes_of_spin_moments_μB": {"Pd": {"from": 0.27, "to": 0.39}, "Pt": 0.44}, "net_spin_moment_μB_per_formula_unit": 5.28}, "list_of_orders": [{"order": "parallel spins", "energy_meV_per_magnetic_atom": 0}, {"order": "spins opposed in all of the Pd5–Pd5 pairs at 3.99 Å (0.3 μB on only 11/12 of the Pd)", "energy_meV_per_magnetic_atom": 0.8}, {"order": "no moments", "energy_meV_per_magnetic_atom": 6.4}]}, "ground_state": {"method": "r²SCAN", "program": "dft", "energy_above_hull_meV_per_atom": 13}, "notes_on_the_results": {"notes": ["By their coarse meshes of k-points, the list's energies can be several meV off.", "The polarisation is averaged over about 0.1 eV, and is negative since it favours the minority spin.", "The magnetic order is undecided, since the lowest states are too close to rank with confidence. One of them has opposed spins and no net moment, and the values are for another. DFT often gives a metal weak moments that the real one lacks, so this one's may not be real.", "This is the lowest state found from 50 collinear starts. The list's distances and energies, per Pd or Pt atom, are from rougher runs with fewer k-points, on the structure relaxed from parallel spins. With the two compared states relaxed and with the full k-points, the best other state lies 2.0 meV per Pd or Pt atom higher."]}}